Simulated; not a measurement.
{"material": "amorphous Si₅₄Al₄₆ oxynitride with 49% N", "family": "silicate glasses and oxynitrides", "design": {"base": "Al", "second": "Si", "second_percent": 54, "third": null, "third_percent": 0, "fourth": null, "fourth_percent": 0, "nitrogen": 49}, "nominal_atomic_percent": {"Al": 19.0, "N": 28.77, "O": 29.94, "Si": 22.3}, "method": "One cell of this glass, which learned potentials quenched from the melt and DFT then relaxed. One cell's values scatter about the glass's. Springs kept the hot anions from pairing. So fast a quench leaves more disorder than a real glass has, and the composition may really crystallise or unmix. VASP then calculated the cells in r²SCAN+rVV10 at one k-point, without spin. A cell counts as relaxed if no force is over 0.15 eV/Å. A learned potential proposes how the ions follow a strain or a field, and directions in which it slides are pinned. That can leave one cell's modulus a fifth too high. The moduli are Voigt's averages, an upper bound. Neighbours are counted within 1.32 times the cation's usual distance to its three nearest anions, and their means are over the cations. The mean bond length averages each kind of bond's median. The formation energy is from the elements' crystals and molecules, whose runs had their own cutoff and k-meshes, with no correction. The electrons' responses are plain r²SCAN's. The spectrum is of independent electrons on a finer mesh, with the empty bands raised by HSE06's shift. Tauc's line is fitted where α is 30,000 to 200,000 per cm, and no gap is given where it ends well below the cells' lowest transitions. The index is at 633 nm, from ε∞ in a finite field, with that spectrum's dispersion.", "check_against_measurements": {"summary": "Against measurements on dense films and bulk glasses of oxides and oxynitrides, this method's mean error, and its root-mean-square error in a change, were: density 1% low and 5% (45 cases); Young's modulus 18% low and 21% (29 cases); index 1% high and 3% (34 cases); dielectric constant κ 3% low and 37% (76 cases); Tauc gap 13% low and 23% (31 cases, and 1 with no value). Over amorphous materials of all sorts, they were 1% high and 2% for 50 bond lengths, and 1% high and 13% for 53 coordination numbers. No formation energy or thermal conductivity was compared.", "properties": {"density": {"bar": "met", "least_change_taken_as_resolved": "12%"}, "Young's modulus": {"bar": "missed, with an error in a change of 21% (23% among films), against a bar of 11% and 64% for predicting no change", "least_change_taken_as_resolved": "26%"}, "refractive index": {"bar": "missed, with an error in a change of 4.1% among films, against a bar of 3.5% and 19% for predicting no change", "least_change_taken_as_resolved": "7%"}, "dielectric constant κ": {"bar": "missed, with an error in a change of 37% (45% among films), against a bar of 15% and 90% for predicting no change", "least_change_taken_as_resolved": "57%"}, "Tauc gap": {"bar": "missed, with an error in a change of 23%, against a bar of 9% and 39% for predicting no change", "least_change_taken_as_resolved": "26%"}, "mean bond length": {"bar": "missed, with an error in a change of 2.7% among films, against a bar of 2% and 22% for predicting no change", "least_change_taken_as_resolved": "4%"}, "mean coordination number": {"bar": "missed, with an error in a change of 13% (15% among films), against a bar of 10% and 69% for predicting no change", "least_change_taken_as_resolved": "17%"}}}, "atoms_in_the_cell": {"Al": 20, "N": 30, "O": 31, "Si": 23}, "density_g_per_cm3": 2.924, "youngs_modulus_gpa": 163.395, "mean_coordination": 4.07, "mean_bond_length_angstrom": 1.764, "formation_energy_ev_per_atom": -2.081, "bulk_modulus_gpa": 98.764, "shear_modulus_gpa": 66.732, "failures": [], "structure_from_the_learned_potential": {"cubic_cell_side_angstrom": 10.642, "positions_angstrom": {"Al": [[4.677, 4.874, 7.974], [2.014, 4.203, 6.427], [4.252, 4.755, 4.237], [2.38, 3.349, 3.149], [4.889, 2.642, 2.427], [0.848, 0.545, 9.103], [5.6, 7.394, 0.041], [2.483, 0.934, 0.618], [10.146, 3.062, 6.807], [2.141, 8.433, 10.323], [9.541, 3.72, 9.838], [6.233, 2.788, 7.828], [0.184, 6.495, 6.506], [0.212, 6.348, 9.289], [8.618, 10.228, 9.966], [6.934, 0.199, 5.793], [2.169, 0.339, 3.117], [10.557, 9.361, 1.717], [2.021, 3.837, 9.616], [8.706, 8.836, 4.388]], "N": [[3.072, 1.791, 2.426], [6.92, 0.399, 10.041], [1.98, 7.796, 4.115], [8.939, 9.138, 8.466], [0.796, 0.486, 1.687], [3.83, 4.307, 2.536], [4.433, 6.702, 8.243], [2.163, 6.239, 6.472], [5.304, 5.665, 0.53], [2.111, 1.947, 9.634], [5.489, 3.951, 6.618], [1.682, 7.352, 8.967], [10.492, 8.291, 5.994], [4.973, 1.704, 8.702], [1.516, 10.57, 4.832], [10.185, 3.056, 0.801], [5.655, 2.924, 0.674], [5.284, 9.546, 8.043], [3.095, 3.795, 8.034], [5.969, 0.984, 2.187], [4.525, 6.502, 4.81], [5.787, 8.64, 1.422], [0.28, 0.093, 7.398], [10.24, 8.97, 3.45], [9.433, 6.838, 10.283], [3.271, 8.521, 6.548], [3.168, 9.542, 2.342], [6.866, 7.481, 9.264], [7.06, 7.953, 4.138], [3.052, 0.696, 7.124]], "O": [[7.648, 1.129, 4.256], [3.294, 6.773, 1.929], [9.725, 5.448, 1.947], [0.423, 4.605, 9.362], [6.454, 7.52, 6.593], [8.732, 1.145, 1.792], [6.117, 4.216, 8.996], [2.837, 3.878, 4.876], [8.849, 3.328, 3.237], [6.962, 1.106, 7.345], [9.629, 6.581, 7.883], [9.151, 3.09, 8.268], [4.329, 0.338, 0.365], [7.923, 4.689, 0.151], [5.647, 3.49, 4.027], [5.25, 10.426, 5.57], [7.662, 7.0, 1.696], [7.822, 3.226, 5.674], [1.845, 10.122, 10.088], [1.243, 8.135, 1.278], [9.958, 0.869, 10.04], [2.694, 4.844, 0.179], [3.919, 8.423, 10.564], [8.467, 9.891, 5.871], [7.837, 9.677, 2.809], [0.171, 4.677, 6.335], [9.888, 1.979, 5.413], [1.243, 2.433, 6.675], [0.747, 3.795, 3.14], [7.01, 5.521, 4.936], [9.239, 9.35, 0.643]], "Si": [[8.572, 7.533, 8.958], [4.384, 9.489, 1.174], [0.771, 8.968, 4.65], [10.075, 3.905, 2.276], [5.998, 0.345, 8.604], [6.487, 4.06, 5.33], [1.479, 0.766, 6.34], [6.187, 6.917, 5.105], [8.681, 6.075, 0.897], [6.982, 8.263, 2.486], [7.485, 0.602, 2.637], [6.215, 4.349, 10.641], [3.347, 1.996, 8.3], [2.429, 7.995, 2.482], [4.156, 9.998, 6.739], [10.151, 1.378, 1.011], [8.675, 2.44, 4.546], [5.749, 7.828, 8.015], [2.862, 7.24, 7.755], [3.778, 5.362, 1.247], [5.844, 1.241, 0.479], [3.079, 7.282, 5.33], [9.76, 9.523, 7.03]]}}, "structure_relaxed_by_dft": {"cubic_cell_side_angstrom": 10.608, "positions_angstrom": {"Al": [[4.672, 4.86, 7.955], [1.997, 4.178, 6.414], [4.262, 4.709, 4.257], [2.384, 3.332, 3.151], [4.883, 2.622, 2.429], [0.848, 0.548, 9.073], [5.572, 7.378, 0.043], [2.478, 0.939, 0.615], [10.082, 3.048, 6.784], [2.133, 8.403, 10.284], [9.485, 3.703, 9.809], [6.261, 2.792, 7.801], [0.169, 6.467, 6.477], [0.202, 6.318, 9.258], [8.588, 10.203, 9.927], [6.908, 0.198, 5.761], [2.154, 0.35, 3.104], [10.512, 9.325, 1.7], [2.011, 3.829, 9.586], [8.684, 8.8, 4.377]], "N": [[3.063, 1.786, 2.398], [6.901, 0.402, 10.001], [1.963, 7.758, 4.093], [8.902, 9.109, 8.439], [0.787, 0.481, 1.685], [3.84, 4.29, 2.549], [4.412, 6.681, 8.214], [2.149, 6.21, 6.437], [5.28, 5.65, 0.527], [2.108, 1.945, 9.601], [5.486, 3.944, 6.592], [1.664, 7.327, 8.927], [10.45, 8.262, 5.974], [4.975, 1.717, 8.668], [1.517, 10.536, 4.814], [10.154, 3.055, 0.804], [5.641, 2.918, 0.677], [5.264, 9.518, 7.998], [3.088, 3.792, 8.009], [5.935, 0.964, 2.175], [4.514, 6.469, 4.794], [5.773, 8.63, 1.413], [0.28, 0.092, 7.374], [10.211, 8.946, 3.432], [9.404, 6.822, 10.254], [3.247, 8.492, 6.512], [3.141, 9.513, 2.329], [6.836, 7.456, 9.241], [7.035, 7.929, 4.129], [3.046, 0.698, 7.096]], "O": [[7.608, 1.141, 4.246], [3.291, 6.753, 1.927], [9.71, 5.455, 1.959], [0.404, 4.574, 9.32], [6.446, 7.475, 6.575], [8.696, 1.153, 1.791], [6.119, 4.208, 8.969], [2.839, 3.838, 4.88], [8.819, 3.334, 3.227], [6.951, 1.103, 7.303], [9.58, 6.559, 7.854], [9.057, 3.079, 8.24], [4.305, 0.341, 0.345], [7.907, 4.674, 0.165], [5.663, 3.438, 4.017], [5.228, 10.389, 5.521], [7.616, 6.968, 1.696], [7.848, 3.223, 5.674], [1.839, 10.088, 10.053], [1.229, 8.1, 1.262], [9.924, 0.876, 10.005], [2.661, 4.823, 0.204], [3.907, 8.39, 10.525], [8.437, 9.86, 5.85], [7.814, 9.651, 2.823], [0.152, 4.657, 6.317], [9.883, 1.946, 5.377], [1.227, 2.428, 6.675], [0.756, 3.797, 3.148], [7.006, 5.494, 4.896], [9.184, 9.314, 0.642]], "Si": [[8.536, 7.508, 8.931], [4.365, 9.467, 1.173], [0.766, 8.938, 4.636], [10.052, 3.907, 2.274], [5.983, 0.348, 8.566], [6.498, 4.034, 5.314], [1.472, 0.766, 6.319], [6.171, 6.884, 5.086], [8.659, 6.066, 0.905], [6.957, 8.244, 2.481], [7.451, 0.602, 2.633], [6.197, 4.34, 0.006], [3.347, 1.999, 8.27], [2.412, 7.963, 2.467], [4.136, 9.966, 6.697], [10.118, 1.379, 1.013], [8.665, 2.423, 4.524], [5.725, 7.803, 7.986], [2.844, 7.213, 7.721], [3.766, 5.337, 1.258], [5.82, 1.238, 0.468], [3.064, 7.248, 5.299], [9.724, 9.493, 7.01]]}}, "run_times": ["melt and quench on the learned potential PET-MAD-S 1.6 (with VASP's single points, to correct its pressure), 6 runs (97 to 104 atoms): 8,206 to 9,692 s each on 4 vCPUs (AMD EPYC).", "r²SCAN+rVV10 relaxation in VASP, 6 runs (97 to 104 atoms): 174 to 336 s each on 16 vCPUs (AMD EPYC, Intel Xeon).", "r²SCAN response to a field in VASP, 4 runs (97 to 104 atoms): 716 to 1,179 s each on 16 vCPUs (AMD EPYC).", "r²SCAN+rVV10 force constants in VASP, 4 runs (97 to 104 atoms): 607 to 1,622 s each on 16 vCPUs (AMD EPYC).", "r²SCAN+rVV10 elastic constants in VASP, 6 runs (97 to 104 atoms): 460 to 1,070 s each on 16 vCPUs (AMD EPYC, Intel Xeon).", "HSE06 levels in VASP, 4 runs (97 to 104 atoms): 107 to 143 s each on 16 vCPUs (AMD EPYC, Intel Xeon).", "r²SCAN optical spectrum in VASP, 4 runs (97 to 104 atoms): 403 to 998 s each on 16 vCPUs (AMD EPYC)."]}